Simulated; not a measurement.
{"formula": "Eu2Ge", "space_group": "Pnma", "property": "surface energy and work function", "of": {"face": "(1 0 0)", "termination": "Eu, with Eu at 0.98 Å and 2 Ge at 1.73 Å beneath it as cut"}, "method": {"name": "r²SCAN on a slab", "program": "dft", "known_error": "In our r²SCAN tests on four faces of Fe and Ni, work functions were 0.25 to 1.0 eV too low, and Fe's mean surface energy matched measurement; other magnets' are untested."}, "notes": ["The slab was started in the crystal's magnetic order, and no other was tried at the face.", "The surface stress is rough: in our test on one face of a metal, it went from 0.8 to 1.9 N/m with the mesh and the thickness.", "The moments are sizes, for each element's outermost atoms, however deep those lie. Each is within a sphere whose radius is about 0.4 of its atom's shortest bond, so a change in that bond at the face changes the value by that alone.", "The cut breaks 21.5 Eu–Eu (3.64 to 4.07 Å) and 12.9 Eu–Ge (3.13 to 3.30 Å) bonds per nm², for the two new faces together.", "The slab is bare and stoichiometric. A learned potential (PET-OMat) chose its cut and starting positions, from which r²SCAN relaxed it. A reconstruction may have been missed, and no other thickness was tried.", "The remaining notes are on the crystal's structure and ground state.", "r²SCAN puts Eu's filled 4f levels too high, which narrows the gap of a compound of divalent Eu or closes it, and its volume can be 5% too small.", "r²SCAN can choose the wrong magnetic order in a metal."], "structure": {"cell": {"a": 7.693, "b": 4.928, "c": 9.433}, "sites": [["Eu", "4c", 0.0249, 0.25, 0.1787], ["Eu", "4c", 0.1522, 0.25, 0.5765], ["Ge", "4c", 0.2467, 0.25, 0.8922]], "relaxed_in": "r²SCAN", "starting_structure": "a measured one from the Crystallography Open Database", "slab": {"atoms": 24, "thickness_A": 15.4, "surface_cell": {"a": 4.93, "b": 9.43, "gamma": 90.0}}}, "values": {"surface_energy_J_per_m2": 0.74, "work_function_eV": 2.05, "tensile_surface_stress_averaged_over_directions_N_per_m": 1.2, "outer_atoms_move_out_from_slab_middle_A": {"Eu": -0.29}, "moment_within_spheres_of_topmost_atoms_μB": {"Eu": 6.98}, "their_moment_within_spheres_in_the_crystal_μB": {"Eu": 6.89}}, "ground_state": {"method": "r²SCAN", "program": "dft", "energy_above_hull_meV_per_atom": 0, "magnetic_order": "ferromagnetic"}, "notes_on_the_results": {"notes": ["Another cut of this face gives 0.8 J/m²."]}, "run_times": {"this_property": ["The learned potential PET-OMat, first guess at the structure, which DFT may not use (12 atoms): 13 s on 4 vCPUs (AMD EPYC).", "The learned potential PET-OMat, screening and relaxations of candidate slabs, 3 runs (at most 96 atoms): from 35 s (1 face) to 3.7 min (13 faces) on 16 vCPUs, summing to 5.0 min.", "r²SCAN relaxation in a fixed cell, 4 runs (24 atoms, spin-polarised, cell with vacuum): from 2.1 min (24 k-points, 5 steps) to 3.2 min (32 k-points, 5 steps) on 16 vCPUs (Intel Xeon), summing to 11 min.", "r²SCAN single point, 7 runs (spin-polarised): from 75 s (12 atoms, 616 k-points) to 6.0 min (24 atoms, 88 k-points, cell with vacuum) on 16 vCPUs (Intel Xeon), summing to 20 min.", "Together these used 9.6 vCPU-hours.", "These runs were for 4 cuts of its faces together."]}}